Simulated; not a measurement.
{"material": "amorphous SiO₂/largely crystalline HfO₂ with an oxide layer of 75% Tm and 25% In", "family": "dipole layers between amorphous silica and largely crystalline hafnia", "design": {"dopant": "Tm", "codopant": "In", "share": 25}, "added_cations_1e14_per_cm2": {"In": 1.81, "Tm": 5.44}, "method": "Learned potentials made this structure. NEP89 quenched the two films, and PET-MAD relaxed them, and then, with every mass set to 25 u, melted the middle of the stack at 5000 K, held it at 3200 K for 4.5 ps, cooled it to 1400 K in 9 ps and then to 100 K, and relaxed it. r²SCAN in our DFT code at 500 eV (PAW, Γ point, dipole correction) then relaxed it for up to 12 steps, towards 0.12 eV/Å. Atoms tagged 0 stayed where the potentials put them, and those tagged 2 moved as one body. The undoped stacks' and crystalline oxides' values were calculated beforehand in our DFT code, with the same PAW files. A threshold shift is the vacuum step of a blank, which is the same stack with a layer of HfO₂, less this stack's. The learned potential is poor for open 4f shells, so it melted Lu in place of Tm, and only the DFT relaxation tells the two apart. There Tm is trivalent, with its 4f electrons held in the core, so their levels are left out of the gap.", "check_against_measurements": "This method missed its check: for six elements, differences between mean shifts were 0.32 V off, where 0.25 was allowed and predicting no change gives 0.44. That supports a large change's direction, and not its size. The other quantities are unchecked. No measured shift was compared for In. No measured shift was compared for Tm.", "limits": "There is no silicon channel, gate metal or fixed charge, and the layer was put at the interface by hand. The potentials have no explicit long-range electrostatics. PET-MAD's energies favour large dipoles more than r²SCAN's do, so it probably exaggerates differences between layers. The slab's free faces can set its gap. The melt's height is fixed by an assumed volume for each oxide, which the added thickness mostly repeats.", "note": "This is one small glass. Its step scatters from glass to glass by 0.6 to 1.2 V, depending on the layer, so only the mean of many is a prediction. A state's shares are as our DFT code divides it among the atoms, and another division would give other shares.", "caution": "Some of these results are doubtful; see the notes after them.", "zero_of_the_shifts": "The blank only adds HfO₂ to HfO₂, which should shift nothing, yet its vacuum step lies 0.26 ± 0.05 V from that of the stack with no layer, for an unknown cause. So the zero of these shifts is unsure by about that much, and those from the blank were mostly more negative than the measured ones. This layer's mean shift is negative from the blank and positive from the stack with no layer, so the calculation doesn't show which way it moves a threshold.", "threshold_shift_of_all_cells_V": {"mean": -0.171, "standard_error": 0.075, "cells": 128, "mean_from_the_stack_with_no_layer": 0.094}, "r2SCAN": {"vacuum_step_hafnia_less_silica_eV": -1.675, "slab_gap_eV": 3.825, "highest_filled_state_shares": {"O": 0.94, "Si": 0.03, "Hf": 0.0, "Tm": 0.03, "In": 0.0}, "lowest_empty_state_shares": {"O": 0.55, "Si": 0.0, "Hf": 0.27, "Tm": 0.03, "In": 0.14}, "threshold_shift_V": 0.057, "largest_force_left_eV_per_angstrom": 0.099, "dopants": {"In": {"effective_coordination_number": 4.89, "oxygen_bond_angstrom": 2.123, "share_of_its_oxygens_on_Si": 0.18, "share_of_its_oxygens_on_Hf": 0.82}, "Tm": {"effective_coordination_number": 4.77, "oxygen_bond_angstrom": 2.195, "share_of_its_oxygens_on_Si": 0.33, "share_of_its_oxygens_on_Hf": 0.62}}, "Si_O_Si_bridges": 44, "oxygens_on_one_Si": 8, "O_O_bonds": 0}, "structure_from_the_learned_potentials": {"cell_angstrom": [10.5, 10.5, 29.0], "elements": "O O O O Si O Si O O O O O Si O O Si Si Si O Si Si O O O Si O Si O O Si O O O Si O O O O O Si Si O O Si O O O O O Si Si O O O O O O Si Si O Si O O O Si Si O O Si O O Si O O Hf Hf O O O O O O O O O Hf Hf O Hf O Hf Hf Hf Hf O O Hf O Hf O O O O O O O O Hf Hf O Hf Hf Hf O O O Hf O O O O O O Hf O Hf O O O O O O Hf Hf O O O Hf O O O O Hf Hf O Tm O O O O Tm O Tm Tm O Tm O O O In O In Tm O", "tags": "10110000110111101011100100001110110111110001000101110100000011100101001011211212112221121211122221221211121222221122222121121111121221211112221211111111111111111111", "positions_angstrom": [[2.57, 7.403, 10.413], [8.443, 6.073, 7.778], [6.561, 7.405, 11.567], [3.918, 9.557, 10.453], [9.724, 2.888, 8.26], [2.887, 0.908, 7.964], [4.263, 3.494, 6.932], [10.034, 6.24, 5.768], [1.067, 9.329, 9.861], [0.395, 0.891, 11.885], [4.219, 4.968, 6.265], [9.278, 6.473, 10.367], [3.387, 1.854, 9.214], [4.78, 5.984, 10.326], [0.619, 5.926, 12.159], [7.697, 0.242, 5.789], [0.549, 2.018, 10.727], [8.454, 5.959, 6.145], [5.968, 0.15, 12.022], [1.578, 4.676, 11.662], [5.466, 6.251, 11.772], [3.634, 6.554, 8.127], [2.22, 6.694, 5.962], [5.043, 4.806, 15.782], [1.938, 1.7, 6.878], [7.77, 4.581, 5.555], [6.352, 8.117, 6.049], [4.83, 7.526, 5.905], [7.651, 4.469, 9.959], [5.27, 10.456, 10.518], [7.413, 2.49, 11.847], [3.028, 2.708, 6.176], [8.917, 8.898, 9.055], [8.81, 5.399, 9.234], [8.655, 2.882, 7.072], [9.788, 1.93, 9.64], [6.013, 2.08, 14.057], [4.489, 6.65, 12.988], [2.097, 1.898, 10.178], [6.826, 1.362, 12.9], [7.491, 9.409, 8.432], [9.236, 10.458, 5.346], [0.541, 7.594, 7.863], [1.429, 0.156, 12.949], [6.641, 9.567, 5.317], [3.904, 3.24, 8.524], [10.012, 4.357, 8.894], [6.525, 9.876, 9.666], [6.643, 8.289, 7.632], [3.324, 6.18, 9.703], [7.453, 4.094, 11.562], [2.015, 9.312, 12.227], [7.672, 0.173, 7.424], [0.616, 10.167, 14.283], [0.144, 10.117, 7.631], [0.609, 8.67, 5.462], [5.844, 3.1, 6.761], [0.024, 8.908, 8.711], [0.727, 7.261, 6.263], [7.322, 1.73, 5.237], [9.538, 6.188, 11.977], [0.507, 3.485, 11.39], [2.348, 4.969, 10.226], [1.306, 0.767, 5.706], [0.179, 10.134, 6.0], [2.416, 8.944, 10.729], [0.671, 2.4, 7.678], [8.674, 4.848, 12.354], [3.73, 6.478, 6.529], [7.495, 7.1, 5.503], [4.744, 1.377, 9.966], [7.357, 3.101, 6.144], [2.145, 1.859, 19.924], [4.174, 8.866, 16.328], [7.352, 7.128, 23.335], [0.927, 3.484, 19.688], [6.946, 7.975, 14.748], [8.5, 1.879, 23.762], [2.558, 6.671, 18.53], [8.826, 3.63, 21.95], [7.907, 1.697, 16.354], [10.146, 8.943, 20.042], [3.25, 5.375, 23.76], [0.852, 3.626, 21.757], [0.813, 8.878, 23.715], [8.855, 8.846, 18.198], [8.734, 2.055, 18.086], [8.501, 8.877, 23.763], [6.23, 3.676, 19.619], [6.101, 3.631, 21.75], [3.581, 1.87, 18.436], [0.889, 0.196, 19.519], [0.994, 7.279, 19.647], [7.352, 3.629, 23.336], [3.256, 8.882, 23.759], [6.06, 8.88, 23.704], [4.692, 8.881, 22.229], [10.122, 3.629, 18.084], [9.944, 8.879, 22.24], [3.255, 1.879, 23.759], [0.461, 2.016, 15.769], [3.572, 3.629, 21.942], [7.489, 8.716, 19.773], [3.85, 1.968, 16.376], [4.923, 2.023, 20.131], [3.576, 7.129, 21.95], [10.479, 5.366, 20.003], [4.691, 1.881, 22.229], [7.355, 0.127, 23.336], [0.811, 1.88, 23.717], [9.943, 1.88, 22.242], [2.105, 3.627, 23.34], [6.21, 10.419, 19.584], [7.593, 5.528, 19.767], [8.824, 7.132, 21.944], [6.055, 5.38, 23.707], [2.105, 7.129, 23.34], [6.102, 7.127, 21.748], [0.854, 7.132, 21.756], [4.999, 5.344, 20.101], [3.575, 0.132, 21.943], [2.051, 0.42, 17.828], [7.318, 1.665, 19.419], [2.11, 0.128, 23.341], [7.544, 3.822, 17.965], [6.236, 7.029, 19.674], [2.495, 5.312, 15.903], [10.108, 1.948, 20.057], [4.892, 3.577, 18.1], [0.808, 5.383, 23.708], [9.62, 5.348, 16.169], [8.498, 5.382, 23.759], [4.689, 5.378, 22.231], [3.76, 5.268, 17.486], [6.059, 1.882, 23.703], [4.935, 8.717, 20.078], [5.159, 6.902, 17.88], [8.925, 5.432, 18.176], [6.905, 9.65, 17.588], [8.828, 0.129, 21.95], [0.854, 0.128, 21.76], [6.103, 0.128, 21.75], [6.025, 8.234, 16.502], [9.939, 5.382, 22.235], [9.265, 9.014, 16.132], [7.368, 8.758, 12.825], [7.997, 0.348, 13.486], [2.526, 4.287, 12.887], [2.608, 1.051, 13.546], [2.086, 9.02, 19.702], [0.816, 4.027, 16.264], [9.099, 7.383, 13.024], [2.238, 0.785, 15.589], [8.921, 7.161, 15.268], [4.638, 0.175, 18.43], [9.374, 0.477, 15.218], [10.125, 7.198, 18.187], [7.739, 7.054, 17.372], [6.1, 4.765, 12.135], [3.54, 8.793, 18.294], [9.738, 0.22, 18.148], [3.764, 5.203, 14.184], [5.827, 2.793, 16.003], [2.264, 3.839, 18.15]]}, "structure_after_r2SCAN": {"cell_angstrom": [10.5, 10.5, 29.0], "elements": "O O O O Si O Si O O O O O Si O O Si Si Si O Si Si O O O Si O Si O O Si O O O Si O O O O O Si Si O O Si O O O O O Si Si O O O O O O Si Si O Si O O O Si Si O O Si O O Si O O Hf Hf O O O O O O O O O Hf Hf O Hf O Hf Hf Hf Hf O O Hf O Hf O O O O O O O O Hf Hf O Hf Hf Hf O O O Hf O O O O O O Hf O Hf O O O O O O Hf Hf O O O Hf O O O O Hf Hf O Tm O O O O Tm O Tm Tm O Tm O O O In O In Tm O", "tags": "10110000110111101011100100001110110111110001000101110100000011100101001011211212112221121211122221221211121222221122222121121111121221211112221211111111111111111111", "positions_angstrom": [[2.596, 7.344, 10.383], [8.443, 6.073, 7.778], [6.629, 7.531, 11.349], [3.927, 9.538, 10.466], [9.724, 2.888, 8.26], [2.887, 0.908, 7.964], [4.263, 3.494, 6.932], [10.034, 6.24, 5.768], [1.11, 9.306, 9.819], [0.362, 0.808, 11.786], [4.219, 4.968, 6.265], [9.422, 6.525, 10.276], [3.37, 1.862, 9.203], [4.825, 5.932, 10.257], [0.699, 5.913, 12.125], [7.697, 0.242, 5.789], [0.537, 2.0, 10.699], [8.454, 5.959, 6.145], [5.976, 0.266, 11.956], [1.612, 4.631, 11.62], [5.524, 6.418, 11.637], [3.634, 6.554, 8.127], [2.22, 6.694, 5.962], [5.091, 5.192, 15.512], [1.938, 1.7, 6.878], [7.77, 4.581, 5.555], [6.352, 8.117, 6.049], [4.83, 7.526, 5.905], [7.636, 4.628, 9.95], [5.25, 10.474, 10.494], [7.386, 2.658, 11.737], [3.028, 2.708, 6.176], [8.916, 8.918, 9.078], [8.849, 5.44, 9.21], [8.655, 2.882, 7.072], [9.766, 1.935, 9.631], [5.972, 2.222, 13.903], [4.474, 6.936, 12.741], [2.083, 1.903, 10.16], [6.825, 1.515, 12.778], [7.491, 9.409, 8.432], [9.236, 10.458, 5.346], [0.541, 7.594, 7.863], [1.475, 0.099, 12.793], [6.641, 9.567, 5.317], [3.904, 3.24, 8.524], [10.012, 4.357, 8.894], [6.542, 9.885, 9.681], [6.643, 8.289, 7.632], [3.349, 6.127, 9.676], [7.465, 4.264, 11.545], [1.952, 9.169, 12.184], [7.672, 0.173, 7.424], [0.756, 10.268, 14.209], [0.144, 10.117, 7.631], [0.609, 8.67, 5.462], [5.844, 3.1, 6.761], [0.024, 8.908, 8.711], [0.727, 7.261, 6.263], [7.322, 1.73, 5.237], [9.646, 6.266, 11.88], [0.518, 3.445, 11.423], [2.366, 4.913, 10.18], [1.306, 0.767, 5.706], [0.179, 10.134, 6.0], [2.436, 8.877, 10.696], [0.671, 2.4, 7.678], [8.737, 4.972, 12.307], [3.73, 6.478, 6.529], [7.495, 7.1, 5.503], [4.731, 1.372, 9.916], [7.357, 3.101, 6.144], [2.071, 2.198, 19.519], [4.138, 9.374, 15.885], [7.279, 7.487, 22.914], [0.886, 3.834, 19.282], [6.976, 8.303, 14.353], [8.426, 2.238, 23.341], [2.503, 7.046, 18.145], [8.753, 3.989, 21.528], [8.02, 2.076, 15.984], [10.088, 9.294, 19.623], [3.176, 5.734, 23.339], [0.779, 3.985, 21.336], [0.74, 9.237, 23.294], [8.808, 9.196, 17.81], [8.724, 2.403, 17.759], [8.428, 9.236, 23.342], [6.202, 4.045, 19.233], [6.027, 3.99, 21.329], [3.554, 2.256, 18.077], [0.859, 0.53, 19.11], [0.934, 7.63, 19.23], [7.279, 3.988, 22.915], [3.182, 9.241, 23.338], [5.986, 9.239, 23.283], [4.618, 9.24, 21.808], [10.114, 3.949, 17.675], [9.87, 9.238, 21.819], [3.181, 2.238, 23.338], [0.663, 2.287, 15.372], [3.498, 3.988, 21.521], [7.435, 9.07, 19.392], [3.895, 2.368, 16.045], [4.85, 2.409, 19.74], [3.502, 7.488, 21.528], [10.395, 5.717, 19.578], [4.618, 2.24, 21.808], [7.282, 0.486, 22.915], [0.737, 2.239, 23.296], [9.87, 2.239, 21.82], [2.031, 3.986, 22.918], [6.174, 10.761, 19.182], [7.518, 5.864, 19.371], [8.751, 7.491, 21.523], [5.981, 5.738, 23.286], [2.031, 7.488, 22.919], [6.028, 7.486, 21.327], [0.78, 7.49, 21.335], [4.914, 5.725, 19.656], [3.501, 0.49, 21.522], [2.079, 0.698, 17.459], [7.248, 2.023, 19.033], [2.036, 0.487, 22.92], [7.512, 4.155, 17.566], [6.186, 7.398, 19.243], [2.496, 5.681, 15.595], [10.043, 2.303, 19.653], [4.882, 3.94, 17.743], [0.734, 5.742, 23.287], [9.588, 5.63, 15.822], [8.424, 5.74, 23.338], [4.615, 5.737, 21.81], [3.75, 5.645, 17.173], [5.986, 2.24, 23.282], [4.874, 9.075, 19.667], [5.073, 7.362, 17.454], [8.895, 5.762, 17.791], [6.856, 9.998, 17.195], [8.754, 0.488, 21.529], [0.78, 0.487, 21.339], [6.029, 0.487, 21.329], [5.973, 8.642, 16.044], [9.866, 5.741, 21.814], [9.208, 9.349, 15.809], [7.55, 8.998, 12.42], [8.069, 0.575, 13.286], [2.59, 4.285, 12.839], [2.732, 1.009, 13.146], [2.033, 9.359, 19.321], [0.84, 4.307, 15.842], [9.224, 7.559, 12.786], [2.497, 0.973, 15.241], [8.93, 7.473, 14.989], [4.617, 0.553, 18.045], [9.522, 0.802, 14.958], [10.076, 7.545, 17.755], [7.666, 7.392, 17.02], [6.167, 4.988, 12.189], [3.49, 9.193, 17.881], [9.73, 0.576, 17.725], [3.788, 5.479, 13.932], [5.92, 3.191, 15.754], [2.262, 4.197, 17.802]]}, "notes_on_the_results": {"known_limit": "Where our DFT code holds a lanthanide's 4f shell in the core, it uses pslibrary's PAW files with an added f projector. That projector was set by agreement with VASP, so a repeat in VASP isn't wholly independent. "}, "run_times": ["melt and quench of 2 cells with the learned potential PET-MAD, 64 runs (164 atoms): 2,062 to 6,628 s each on 4 vCPUs (AMD EPYC, Intel Xeon).", "r²SCAN relaxation in our DFT code, 128 runs (164 atoms): 166 to 1,168 s each on 16 vCPUs (AMD EPYC, Intel Xeon).", "HSE06 single point in our DFT code, 4 runs (164 atoms): 522 to 1,091 s each on 16 vCPUs (AMD EPYC, Intel Xeon)."]}